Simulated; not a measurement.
{"formula": "NbMo3Fe8", "space_group": "P3m1", "property": "magnetocrystalline anisotropy and orbital moments", "method": {"name": "r²SCAN with spin–orbit coupling, in the projected form, by second variation, summed by tetrahedra, without the spins' canting", "program": "dft", "known_error": "On 20 ferromagnetic metals in our tests, given their measured structures and orders, it had the measured easy direction for 16 and the anisotropy constant within a factor of two for 10, but another order can reverse its sign. r²SCAN has no unique form for spins that can tilt. On 60 random magnets with small cells, in the DFT code but with smearing, older PAW data and coarser k-meshes, the spin–orbit part in its multicollinear form, which we trust less, differed from the projected form's by a median of 21%, and had the other sign for 6."}, "notes": ["The anisotropy is for 0 K, and includes the dipolar energy. We haven't tested the orbital moments against measurements.", "An element's sites are numbered as they come in the structure.", "The remaining notes are on the crystal's structure and ground state.", "r²SCAN puts the magnetic metals Cr, Fe and Co too low in energy beside many of their compounds, so one that has been made can seem unstable, most of all where that element is among its competing phases.", "r²SCAN can give a metal moments that are too large, or that the real one lacks, and can choose the wrong order."], "structure": {"cell": {"a": 4.825, "c": 7.876}, "sites": [["Nb", "1a", 0, 0, 0], ["Mo", "1a", 0, 0, 0.3844], ["Mo", "1b", "1/3", "2/3", 0.4991], ["Mo", "1b", "1/3", "2/3", 0.8741], ["Fe", "1c", "2/3", "1/3", 0.4387], ["Fe", "1c", "2/3", "1/3", 0.938], ["Fe", "3d", 0.4972, 0.5028, 0.1905], ["Fe", "3d", 0.8358, 0.1642, 0.6875]], "relaxed_in": "r²SCAN", "starting_structure": "a calculated one from the Alexandria database"}, "values": {"anisotropy_constant_MJ_per_m3": -0.24, "anisotropy_energy_meV_per_magnetic_atom": -0.03, "easy_plane_at_right_angles_to": "c", "direction_is_clear_of_the_k_point_error": true, "field_that_turns_it_out_of_the_plane_T": 0.39, "spin_magnetisation_T": 1.54, "orbital_moments_μB": {"spins along c": {"Nb": 0.002, "Mo1": -0.015, "Mo2": -0.013, "Mo3": -0.025, "Fe1": 0.051, "Fe2": 0.045, "Fe3": 0.04, "Fe4": 0.041}, "spins along a": {"Nb": -0.001, "Mo1": -0.021, "Mo2": -0.016, "Mo3": -0.021, "Fe1": 0.042, "Fe2": 0.04, "Fe3": 0.044, "Fe4": 0.043}}}, "ground_state": {"method": "r²SCAN", "program": "dft", "energy_above_hull_meV_per_atom": 120, "magnetic_order": "ferromagnetic"}, "notes_on_the_results": {"notes": ["Spin–orbit coupling is added to the collinear state by second variation. In r²SCAN the spin moments within atomic spheres are Nb −0.23, Mo1 0.16, Mo2 0.14, Mo3 0.42, Fe1 2.73, Fe2 2.70, Fe3 2.66, Fe4 2.71 μB. The magnetic atoms are taken to be those of Fe1, Fe2, Fe3 and Fe4.", "The spins lie in the plane at right angles to c. Along c they cost 0.0298 meV per magnetic atom more, so K = −0.241 MJ/m³, to within about 0.074 from the k-points and how they are summed.", "In meV per magnetic atom, the energy along a less that along c is made of −0.0111 from spin–orbit coupling in second variation with smearing, −0.0183 from removing the smearing and −0.0005 from the dipolar fields between the atoms (without a sample's shape). Half the change in each element's spin–orbit energy is Nb +0.0034, Mo −0.0318, Fe +0.0198. That splits what two elements cause together equally between them, and would add up to the first part if second order were exact. The shares leave out what removing the smearing adds, so they are at best a rough guide to which element causes the anisotropy.", "Orbital moments are means over a site's atoms, projected on orthogonalised (Löwdin) atomic orbitals, in second variation, and positive where parallel to the atom's spin.", "As a magnet it has no easy axis, and so no magnetic hardness.", "The dipolar part is summed over the spin density of the run without spin–orbit coupling. It leaves out each atom's field on itself, taking an atom to be all the points that lie nearest to it. With touching spheres as the atoms, it would be −0.0004 meV per magnetic atom, in place of −0.0005.", "In its projected form, r²SCAN sees the spin density only along the direction that is being tested, so a tilt of the spins away from that direction has no exchange field. Symmetry lets the spins cant when they lie along some of these directions. The projected form leaves out the energy of that canting, which can exceed the whole anisotropy, and reverse its sign.", "The finest k-mesh has 7,776 points. The directions' energies are summed on it by tetrahedra, which have no smearing but converge more slowly with the k-mesh. The density, the spin and orbital moments and the elements' shares have a Gaussian smearing of 0.1 eV. The PAW data and the cutoff, of 561 eV, are the defaults of the DFT code."]}, "run_times": {"this_property": ["r²SCAN single point (12 atoms, 288 k-points, spin-polarised): 38 s on 8 vCPUs (Intel Xeon).", "NumPy and SciPy, dipolar sum over the spin density: 7 s on 8 vCPUs (Intel Xeon).", "r²SCAN single point with force-theorem magnetic anisotropy, continued from the converged state, 2 runs (12 atoms, 288 k-points, spin-polarised): 5.7 min (2,304-point k-mesh for the non-self-consistent bands) and 18 min (7,776-point k-mesh for the non-self-consistent bands) on 8 vCPUs (Intel Xeon).", "Together these used 3.3 vCPU-hours."]}}